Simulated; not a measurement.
{"subject": "a clean grain boundary", "material": "Nb (bcc)", "boundary": "Σ3 (111)[1-10] symmetric tilt boundary", "method": "Plane-wave PAW DFT in our DFT code, at 0 K, without vibrations or spin–orbit coupling. The cell is a periodic bicrystal of 28 atoms, with two equivalent boundaries about 13 Å apart. r²SCAN relaxed its atoms (to 0.01 eV/Å, from a shaken start in place of the program's test for saddles) and its third vector, with the other two held at r²SCAN's bulk lattice. The boundary's energy is the bicrystal's excess over the perfect crystal, on the same k-points in the plane. The work of separation is the energy to part one boundary into two faces in the same repeat, so it has no plastic work and no larger reconstruction. The faces are as the cut leaves them, and may keep part of the boundary. r²SCAN relaxed the faces on a coarser mesh, and their energy is on the bicrystal's. The values in PBEsol and RPBE are single points on r²SCAN's structures, scaled evenly to each method's own bulk volume. The bicrystal's mesh has 162 k-points, a Gaussian smearing of 0.15 eV is extrapolated to none, and the smooth cutoff's middle is 450 eV in r²SCAN, 450 eV in PBEsol and 450 eV in RPBE. The search for lower electronic states was on for these energies.", "search": "Potentials only proposed the structures. 2,917 trials, many with annealing, varied the grains' slide and the boundary's number of atoms, in repeats of up to 5 coincidence cells. Most ran on the learned potential NEP89, and the learned potential PET-MAD ranked the best. The first two searches, which were independent, ended on the same energy. r²SCAN relaxed 4 candidates, and this is the lowest that ended soundly, or the simplest within 0.003 J/m² plus 0.7% of it. The cut is the weakest that the potential found among 12 flat and wavy ones.", "lab_check": "This sort missed its lab check, of clean boundaries in metals. The median of three of our higher-energy boundaries stood for a polycrystal. The energies were measured hot, and ours are at 0 K. Works of separation are unchecked.", "our_tests": "These are of samples from all our crystals. Of 62 boundaries searched again, about three times as long and from other seeds, 4 fell by 3 to 5% in energy and no other by over 1%. In 30, grains 1.7 times as thick changed the energy by 1.3% on average (at most 6.5%), and the excess volume by 0.03 Å (10% of its mean). Relaxing 13 again, with no symmetry and the program's own tolerances and test for saddles, left 12 within 0.5%, while one grain of the other transformed. On six, VASP's r²SCAN was within 3% of our DFT code's in the work of separation, and in the energy within 4%, or 0.003 J/m² for a twin of 0.02.", "geometry": {"relation": "The upper grain is the lower one turned by 180° about the boundary's normal.", "disorientation_deg": 60.0, "lower_grain's_directions": {"x": "[1-10]", "y": "[11-2]"}, "r²SCAN_lattice_constants_A": [3.303, 3.303, 3.303], "in_series": ["symmetric tilt about [1-10], at 109.5° (the tilt angle, which is 0° on (001))", "symmetric tilt about [11-2], at 180.0° (the tilt angle, which is 0° on (1-10))", "twist on (111), at 60.0° (the twist angle)", "the misorientation of the (111) twin, on other planes through [1-10], at 0.0° (the plane's inclination to (111))"]}, "boundary_energy_J_m2": {"r²SCAN": 1.384, "PBEsol": 1.437, "RPBE": 1.299}, "work_of_separation_J_m2": {"r²SCAN": 3.64, "PBEsol": 3.83, "RPBE": 3.11}, "agreement": "The methods agree on the sign of the boundary's energy, and span 10% of r²SCAN's value. The methods agree on the sign of the work of separation, and span 20% of r²SCAN's value.", "r²SCAN_form": {"about": "A bond joins atoms within 3.99 Å. An atom is disturbed if its nearest shells, of twelve or more atoms, lie, as a root mean square, over a tenth of the shortest bond from their places in either grain. A hole's radius is the distance from its middle to the nearest nucleus. Counts are for one boundary.", "excess_volume_A3_per_A2": 0.11, "repeat_in_coincidence_cells": 1, "repeat's_area_A2": 18.9, "the_boundary's_plane_is": "no mirror or glide plane", "disturbed_atoms_per_nm2": 26.5, "net_bonds_missing_per_nm2": 5.3, "bonds_cut_in_separation_per_nm2": 58.2, "shortest_distances_A": {"bicrystal": {"Nb–Nb": 2.49}, "bulk": {"Nb–Nb": 2.86}}, "roomiest_hole's_radius_A": {"bicrystal": 2.14, "bulk": 1.85}}, "r²SCAN_sites": {"about": "The 7 most disturbed of the boundary's unlike sites, and then the bulk's.", "columns": ["element", "height_over_the_boundary_A", "in_each_repeat", "bonds", "shortest_bond_A", "mean_bond_A", "voronoi_volume_A3", "bader_charge_e"], "rows": [["Nb", 1.22, 1, 12, 2.49, 2.98, 17.2, -0.28], ["Nb", -1.23, 1, 12, 2.49, 2.98, 17.2, -0.27], ["Nb", -0.01, 1, 14, 2.78, 3.1, 19.7, 0.2], ["Nb", -1.89, 1, 15, 2.74, 3.17, 19.2, 0.07], ["Nb", 1.87, 1, 15, 2.75, 3.17, 19.2, 0.07], ["Nb", -2.91, 1, 14, 2.86, 3.04, 18.1, 0.1], ["Nb", 2.89, 1, 14, 2.86, 3.04, 18.1, 0.11], ["Nb", "bulk", null, 14, 2.86, 3.05, 18.0, 0.0]]}, "r²SCAN_other_forms": [{"repeat_in_coincidence_cells": 2, "boundary_energy_J_m2": 1.407, "excess_volume_A3_per_A2": 0.12}, {"repeat_in_coincidence_cells": 3, "boundary_energy_J_m2": 1.423, "excess_volume_A3_per_A2": 0.1}], "r²SCAN_structure": {"about": "The relaxed bicrystal, in Cartesian Å. One boundary lies at z = 13.46, and the other at about 0.", "cell": [[4.672, 0.0, 0.0], [2.336, 4.046, 0.0], [0.0, 0.0, 26.922]], "atoms": ["Nb 2.41 0.21 1.22", "Nb 2.43 2.92 1.87", "Nb 4.76 1.57 2.89", "Nb 2.44 0.24 3.90", "Nb 2.44 2.94 4.81", "Nb 4.77 1.58 5.78", "Nb 2.44 0.24 6.72", "Nb 2.43 2.93 7.66", "Nb 4.77 1.59 8.64", "Nb 2.44 0.24 9.55", "Nb 2.43 2.92 10.55", "Nb 4.76 1.58 11.57", "Nb 2.43 0.19 12.23", "Nb 2.34 2.69 13.45", "Nb 4.60 3.84 14.68", "Nb 4.58 1.13 15.33", "Nb 2.24 2.47 16.35", "Nb 4.57 3.80 17.36", "Nb 4.57 1.11 18.27", "Nb 2.24 2.46 19.24", "Nb 4.57 3.81 20.18", "Nb 4.57 1.11 21.12", "Nb 2.24 2.46 22.10", "Nb 4.57 3.80 23.01", "Nb 4.58 1.13 24.01", "Nb 2.25 2.47 25.03", "Nb 4.58 3.85 25.69", "Nb 4.66 1.36 26.91"]}, "notes_on_the_results": {"doubts": ["In r²SCAN the cleaved cell is spin-polarised."]}, "run_times": ["search for the boundary's low forms, on the learned potential NEP89 (in LAMMPS) and the learned potential PET-MAD, 2 runs: 448 to 478 s each on 16 vCPUs (AMD EPYC).", "r²SCAN relaxation of the bulk, in our DFT code (1 atoms): 16 s on 16 vCPUs (AMD EPYC).", "r²SCAN relaxation of one form of the boundary, with single points of it and of the perfect crystal, in our DFT code, 2 runs (28 atoms): 144 to 163 s each on 8 vCPUs (AMD EPYC).", "r²SCAN relaxation of one form of the boundary, with single points of it and of the perfect crystal, in our DFT code, 2 runs (56 to 80 atoms): 182 to 245 s each on 16 vCPUs (AMD EPYC).", "search for the boundary's lowest vacancy and self-interstitial, on the search's potentials (112 atoms): 65 s on 16 vCPUs (AMD EPYC).", "r²SCAN relaxation of the boundary's supercell, in our DFT code, 2 runs (112 atoms): 65 to 92 s each on 16 vCPUs (AMD EPYC).", "search for the weakest cut, on the learned potential PET-MAD (28 atoms): 28 s on 16 vCPUs (AMD EPYC).", "r²SCAN relaxation and single point of the cleaved cell, in our DFT code (28 atoms): 519 s on 16 vCPUs (AMD EPYC).", "r²SCAN single points of the bicrystal and the perfect crystal, in our DFT code, 3 runs (28 to 80 atoms): 190 to 540 s each on 16 vCPUs (AMD EPYC).", "PBEsol relaxation of the bulk, in our DFT code (1 atoms): 12 s on 16 vCPUs (AMD EPYC).", "PBEsol single points of the bicrystal and the perfect crystal, in our DFT code (28 atoms): 169 s on 8 vCPUs (AMD EPYC).", "PBEsol single point of the cleaved cell, in our DFT code (28 atoms): 84 s on 16 vCPUs (AMD EPYC).", "RPBE relaxation of the bulk, in our DFT code (1 atoms): 12 s on 16 vCPUs (AMD EPYC).", "RPBE single points of the bicrystal and the perfect crystal, in our DFT code (28 atoms): 191 s on 8 vCPUs (AMD EPYC).", "RPBE single point of the cleaved cell, in our DFT code (28 atoms): 88 s on 16 vCPUs (AMD EPYC)."]}